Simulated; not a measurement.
{"formula": "BaClF", "space_group": "P4/nmm", "property": "spin–orbit splittings at the band edges", "method": {"name": "r²SCAN with spin–orbit coupling", "program": "dft", "known_error": "In our tests on 11 semiconductors with no atom heavier than tellurium, r²SCAN's split-off energies were typically 5% under the measured ones (in Carrier and Wei, arXiv:cond-mat/0403409), while its gaps are usually too narrow, and its spin splittings have had only one test against measurement (Sakano et al., arXiv:1205.3005)."}, "notes": ["The bands, and so the gap, were made self-consistent with spin–orbit coupling, with no atom moved.", "The crystal has an inversion, which with time reversal keeps every level twofold, so no band's spins are split.", "The remaining notes are on the crystal's structure and ground state.", "The gap of a halide in r²SCAN is typically 25 to 35% too narrow, by our tests."], "values": {"r²SCAN_gap_without_the_coupling_eV": 5.95, "r²SCAN_gap_with_the_coupling_eV": 5.91, "valence_top_at": "Γ", "conduction_bottom_at": "Γ", "valence_split_off_energy_eV": 0.18, "valence_spin_splitting_meV": 0, "valence_spin_splitting_coefficient_α_eV_Å": 0, "conduction_spin_splitting_meV": 0, "conduction_spin_splitting_coefficient_α_eV_Å": 0}, "structure": {"origin_choice": 2, "cell": {"a": 4.405, "c": 7.239}, "sites": [["Ba", "2c", 0.25, 0.25, 0.2039], ["Cl", "2c", 0.25, 0.25, 0.6495], ["F", "2a", 0.75, 0.25, 0]], "relaxed_in": "r²SCAN", "starting_structure": "a calculated one from the Open Quantum Materials Database"}, "ground_state": {"method": "r²SCAN", "program": "dft", "energy_above_hull_meV_per_atom": 0, "magnetic_order": "none"}, "notes_on_the_results": {"notes": ["Without the coupling, the valence edge at Γ has three levels within 73 meV. With it, the second pair of levels there lies 54 meV lower than the first, and the third 211 meV lower. That fits one threefold level which the crystal field has split, with a split-off energy of 176 meV, though the levels' orbitals weren't examined.", "Without the coupling, the conduction edge isn't a threefold level that lies clear of the other bands, so it gets no split-off energy.", "The remaining notes are on the crystal's structure and ground state.", "The crystal's relaxation began in space group P2_1/m with 6 atoms in the primitive cell, and ended within 0.03 Å of the higher symmetry of space group P4/nmm."]}, "run_times": {"this_property": ["r²SCAN+SOC single point with band energies (6 atoms, 64 k-points, with a search for the band edges over many further k-points): 6 s on 16 vCPUs (Intel Xeon)."]}}